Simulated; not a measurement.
{"film": "amorphous WO₃", "guest": "Co", "charge": "+3", "method": "Plane-wave PAW DFT in our DFT code, at Γ, in fixed periodic cells with one added atom of the guest. Many starts were proposed by a learned potential, and r²SCAN found every structure here, with a cutoff of 330 eV, coarse grids and a held total spin. Energies are single points at those structures, with a free spin and the program's search for lower electronic states, in r²SCAN, r²SCAN+rVV10 and PBEsol at 570 eV, and in HSE06 and DD-PBE0 at 510 eV. (The cutoffs are smooth, and the program's warnings quote their upper ends, 10% higher.) Another method may prefer another site, spin or path than r²SCAN's. DD-PBE0 is PBE0 with 1/ε∞ of exact exchange, here 0.29. A full shell with a wide gap was tested for a magnetic state only in r²SCAN. There is no spin–orbit coupling, and no thermal or zero-point term. A cell's highest filled and lowest empty Kohn–Sham levels are given where they lie at the guest, shifted for its images, which can put them outside the gap.", "cells": "The film is modelled by 6 periodic cells, with no surface, which were chosen from 7 for a low energy and a wide gap. First the learned potential PET-MAD-S 1.6 quenched them from the melt at a median rate of about 70 K/ps, with springs to keep hot anions from pairing. r²SCAN, in an earlier build of our DFT code, then aged each by keeping whichever of over 100 local disturbances lowered it, and r²SCAN+rVV10 relaxed it to zero stress. The cells that are wide enough to use are open ones, with large voids and many terminal O. This record uses 2 of them.", "check_against_measurements": "This film and charge haven't been checked. In the method's main check, which it missed, singly charged ions' barriers in SiO₂ and As₂Se₃ were about a quarter too low. Six looser comparisons were from 56% too low to 31% too high, and four disputed or doubtful measurements were missed by factors of 2 to 9.", "known_errors": "Cells' barriers scatter by a median 21% of their mean. A missed chain leaves a barrier too high, and a missed site too low. Searched twice as hard from another seed, 11 barriers under 2.8 eV moved by a mean of 7% (37% at worst). Higher ones are usually too high: 11 moved by a mean of 12% (39% at worst), mostly downwards. The RPA, at r²SCAN's structures, differed from 113 full shells' barriers by a mean of 4%, and VASP's r²SCAN from 14 barriers by 1%. In cells four times as large, 9 barriers at charge +1 moved by a mean of 1.4%, and 3 other saddles weren't found again. Real films have rarer and deeper traps, and other defects, than a few small cells do.", "film_alone": {"atoms_in_a_cell": {"O": 81, "W": 27}, "density_g_per_cm3": 5.0, "gap_at_Γ_eV": {"r²SCAN": 2.71, "r²SCAN+rVV10": 2.71, "PBEsol": 2.35, "HSE06": 3.7, "DD-PBE0": 4.81}}, "definitions": "A cell's barrier is the highest top on the lowest chain of hops found that takes the guest from its lowest site to a site at least 10 Å away, and counts from the lowest site. The search, in r²SCAN, pulled the guest from the low sites in many directions, ran elastic bands between some of them, converged the saddles that mattered, and relaxed to both sides of each. The other methods were run only at the first site and r²SCAN's one or two highest tops, so they can miss their own highest. It's that atom's own barrier, with no field and no other defect. The charge is the whole cell's, and the barrier has no correction for its images. The film's strain energy is that of its atoms as they stand, with the guest taken away, over the untouched film. Its lasting change compares the last site with the first, each emptied and relaxed. Two of the film's atoms count as bonded up to 0.33 Å over their covalent radii's sum, unless both are Si, Ge, B or P and they share two or more N, O or C neighbours. A bond is listed as broken or made only if their distance also changes by over 0.5 Å, and a metal's contacts with metals, Si or Ge aren't listed.", "this_charge's_mean_energy_over_the_stablest_at_mid-gap_eV": {"r²SCAN": 0.35, "HSE06": 0.5}, "mean_barrier_eV": {"r²SCAN": 2.72, "r²SCAN+rVV10": 2.74, "PBEsol": 2.76, "HSE06": 2.81, "DD-PBE0": 2.87}, "methods_spread_percent_of_r²SCAN's": 6, "methods_agree_on_the_cells'_order": true, "rates": {"about": "log₁₀ of the rate a second of such a move, from each method's mean barrier, with an assumed prefactor of 10¹³ a second, no field, and the film and the charge unchanged. An error of 0.2 eV is 1.5 powers of ten at 400 °C.", "100 °C": {"r²SCAN": -23.7, "r²SCAN+rVV10": -24.0, "PBEsol": -24.3, "HSE06": -25.0, "DD-PBE0": -25.8, "r²SCAN's_slowest_and_fastest_cells": [-28.5, -18.9]}, "400 °C": {"r²SCAN": -7.4, "r²SCAN+rVV10": -7.5, "PBEsol": -7.7, "HSE06": -8.0, "DD-PBE0": -8.5, "r²SCAN's_slowest_and_fastest_cells": [-10.0, -4.7]}}, "by_cell": {"cell 1": {"search": "9 paths that a learned potential proposed, 453 pulls and 20 bands met 322 sites and 68 converged saddles, in 30,773 force calls, of which the last 903 gained little or nothing.", "barrier_eV": {"r²SCAN": 3.07, "r²SCAN+rVV10": 3.14, "PBEsol": 3.13, "HSE06": 3.04, "DD-PBE0": 3.1}, "r²SCAN": {"lowest_site": {"film's_bonds_changed": {"broken": {"W–O": 17}, "made": {"W–O": 18}}, "neighbours_Å": "O 1.70, O 1.87, O 1.89, O 1.98", "guest's_Bader_charge_e": 1.68, "cell's_moment_μB": 4.0, "guest's_Hirshfeld_moment_μB": 2.94, "highest_filled_level": {"over_the_film's_valence_edge_eV": 0.05, "share_on_the_guest": 0.57}, "lowest_empty_level": {"over_the_film's_valence_edge_eV": 1.33, "share_on_the_guest": 0.59}, "film's_strain_energy_eV": 2.96, "atoms_within_3.6_Å_of_the_guest_xyz": "O -0.59 1.04 -1.20; O 0.72 0.15 1.72; O 1.21 -1.21 -0.81; O -1.68 -0.95 0.43; W -3.28 -0.36 0.00; O 2.07 -2.18 1.42; W 1.84 -0.77 2.75; W 1.54 -3.07 -0.19; O -3.14 1.16 -1.01"}, "highest_top": {"distance_from_the_lowest_site_Å": 1.3, "film's_bonds_changed_since_then": {"broken": {"W–O": 5}, "made": {"W–O": 3}}, "neighbours_Å": "O 1.82, O 1.85, O 1.86, O 2.13", "guest's_Bader_charge_e": 1.68, "cell's_moment_μB": 4.0, "guest's_Hirshfeld_moment_μB": 2.97, "lowest_empty_level": {"over_the_film's_valence_edge_eV": 0.72, "share_on_the_guest": 0.62}, "film's_strain_energy_eV": 4.7, "atoms_within_3.6_Å_of_the_guest_xyz": "O 0.78 -0.45 -1.58; O -0.49 1.73 -0.44; O -1.55 -0.29 0.98; O 0.39 -1.97 0.71; W -3.08 0.60 0.63; O 2.38 -0.71 2.09; W 1.96 -2.33 1.31; W 2.29 -1.48 -1.94; O 1.18 1.59 2.84; O -2.02 1.12 -2.58; O 3.23 0.40 -1.22; W -1.63 2.69 -1.52; O -3.37 -0.23 -0.97; O 2.93 -2.01 -0.26"}, "hops": [{"top_eV": 3.07, "top_is": "the highest point of a pull or a band, as no saddle converged", "neighbours_at_the_top_Å": "O 1.82, O 1.85, O 1.86, O 2.13", "next_site_eV": 1.18, "neighbours_there_Å": "O 1.76, O 1.77, O 1.91, O 2.08", "guest_moves_Å": 4.8, "film's_largest_move_Å": 3.2, "lesser_sites_passed": 2}, {"top_eV": 2.02, "neighbours_at_the_top_Å": "O 1.74, O 1.79, O 1.97, O 2.44", "next_site_eV": 0.98, "neighbours_there_Å": "O 1.78, O 1.82, O 1.89, O 2.22", "guest_moves_Å": 1.1, "film's_largest_move_Å": 4.2}, {"top_eV": 2.51, "top_is": "the highest point of a pull or a band, as no saddle converged", "neighbours_at_the_top_Å": "O 1.79, O 1.84, O 2.02, O 2.50", "next_site_eV": 0.97, "neighbours_there_Å": "O 1.72, O 1.86, O 1.92, O 1.94", "guest_moves_Å": 5.7, "film's_largest_move_Å": 4.0, "lesser_sites_passed": 6}, {"top_eV": 2.77, "top_is": "the highest point of a pull or a band, as no saddle converged", "neighbours_at_the_top_Å": "O 1.75, O 1.93, O 2.02, O 2.13, O 2.25", "next_site_eV": 0.33, "neighbours_there_Å": "O 1.83, O 1.85, O 1.89, O 1.90", "guest_moves_Å": 1.8, "film's_largest_move_Å": 4.9, "lesser_sites_passed": 6}, {"top_eV": 2.65, "neighbours_at_the_top_Å": "O 1.84, O 1.87, O 2.05, O 2.08, O 2.34", "next_site_eV": 1.65, "neighbours_there_Å": "O 1.85, O 1.86, O 1.90, O 1.96", "guest_moves_Å": 1.5, "film's_largest_move_Å": 3.5, "lesser_sites_passed": 8}, {"top_eV": 2.46, "top_is": "a site with next to no barrier beside it", "neighbours_at_the_top_Å": "O 1.73, O 1.83, O 2.08, O 2.23", "next_site_eV": 2.46, "neighbours_there_Å": "O 1.73, O 1.83, O 2.08, O 2.23", "guest_moves_Å": 1.3, "film's_largest_move_Å": 0.9}], "film's_bonds_changed_at_the_end": {"broken": {"W–O": 11}, "made": {"W–O": 14}}, "lasting_change_in_the_film_eV": 1.43}}, "cell 2": {"search": "9 paths that a learned potential proposed, 318 pulls and 10 bands met 269 sites and 60 converged saddles, in 23,681 force calls, of which the last 4,300 gained little or nothing. It had gone on from a lower site that was found after it first ended.", "barrier_eV": {"r²SCAN": 2.36, "r²SCAN+rVV10": 2.33, "PBEsol": 2.38, "HSE06": 2.58, "DD-PBE0": 2.64}, "r²SCAN": {"lowest_site": {"film's_bonds_changed": {"broken": {"W–O": 10}, "made": {"W–O": 6}}, "neighbours_Å": "O 1.81, O 1.85, O 1.86, O 1.93", "guest's_Bader_charge_e": 1.74, "cell's_moment_μB": 4.0, "guest's_Hirshfeld_moment_μB": 3.02, "highest_filled_level": {"over_the_film's_valence_edge_eV": -0.35, "share_on_the_guest": 0.54}, "lowest_empty_level": {"over_the_film's_valence_edge_eV": 0.72, "share_on_the_guest": 0.7}, "film's_strain_energy_eV": 3.62, "atoms_within_3.6_Å_of_the_guest_xyz": "O 1.04 1.42 0.42; O -0.81 -0.07 1.66; O 0.32 -1.81 -0.23; O -1.32 0.23 -1.39; W -2.19 1.77 -1.57; O -0.63 2.86 -1.63; O -2.44 2.32 0.10; O -0.93 2.50 2.11; W -0.12 -3.41 0.48; W -1.13 0.79 3.23; W 1.32 2.96 1.43"}, "highest_top": {"distance_from_the_lowest_site_Å": 6.5, "film's_bonds_changed_since_then": {"broken": {"W–O": 2}, "made": {"W–O": 4}}, "neighbours_Å": "O 1.72, O 1.94, O 2.00, O 2.07", "guest's_Bader_charge_e": 1.68, "cell's_moment_μB": 4.0, "guest's_Hirshfeld_moment_μB": 2.98, "lowest_empty_level": {"over_the_film's_valence_edge_eV": 0.54, "share_on_the_guest": 0.68}, "film's_strain_energy_eV": 4.39, "atoms_within_3.6_Å_of_the_guest_xyz": "O 0.34 -0.57 -1.58; O -0.07 0.60 1.84; O -0.54 -1.80 0.67; O 0.18 2.05 -0.29; O 2.43 -0.02 1.06; W 1.48 -0.16 2.49; O -2.26 1.72 0.81; W -0.93 2.75 1.07; O 2.70 1.76 -1.02; O 0.76 1.51 -2.98; W 1.00 -0.25 -3.36"}, "hops": [{"top_eV": 0.83, "neighbours_at_the_top_Å": "O 1.75, O 1.79, O 1.89", "next_site_eV": 0.35, "neighbours_there_Å": "O 1.84, O 1.86, O 1.86, O 1.95", "guest_moves_Å": 2.2, "film's_largest_move_Å": 1.9, "lesser_sites_passed": 1}, {"top_eV": 2.2, "neighbours_at_the_top_Å": "O 1.75, O 1.82, O 1.89", "next_site_eV": 1.75, "neighbours_there_Å": "O 1.83, O 1.87, O 1.88, O 1.90", "guest_moves_Å": 4.3, "film's_largest_move_Å": 2.8, "lesser_sites_passed": 5}, {"top_eV": 2.19, "neighbours_at_the_top_Å": "O 1.76, O 1.94, O 1.97, O 2.04", "next_site_eV": 1.78, "neighbours_there_Å": "O 1.80, O 1.83, O 1.91, O 1.96", "guest_moves_Å": 0.3, "film's_largest_move_Å": 2.3, "lesser_sites_passed": 1}, {"top_eV": 2.36, "neighbours_at_the_top_Å": "O 1.72, O 1.94, O 2.00, O 2.07", "next_site_eV": 1.61, "neighbours_there_Å": "O 1.76, O 1.78, O 1.96, O 1.98", "guest_moves_Å": 2.3, "film's_largest_move_Å": 1.3, "lesser_sites_passed": 2}, {"top_eV": 2.06, "neighbours_at_the_top_Å": "O 1.73, O 1.75, O 1.92", "next_site_eV": 1.7, "neighbours_there_Å": "O 1.75, O 1.76, O 1.98, O 2.02", "guest_moves_Å": 1.3, "film's_largest_move_Å": 0.7}, {"top_eV": 2.08, "neighbours_at_the_top_Å": "O 1.73, O 1.82, O 1.93, O 2.48", "next_site_eV": 1.63, "neighbours_there_Å": "O 1.74, O 1.93, O 1.96, O 1.97", "guest_moves_Å": 1.8, "film's_largest_move_Å": 0.9, "lesser_sites_passed": 1}], "film's_bonds_changed_at_the_end": {"broken": {"W–O": 1}, "made": {"W–O": 4}}, "lasting_change_in_the_film_eV": -0.14}}}, "doubts": ["Some of these results are doubtful; see the notes after them."], "notes_on_the_results": {"doubts": ["The highest top in cell 1 is the highest point of a pull or a band, as no saddle converged, so it's rough, and more often too high than too low.", "In cell 1 the guest leaves the film damaged, so a lower way probably exists, which may be a collective one.", "The search in cell 1 was still finding lower chains or sites near its end."]}, "run_times": ["further relaxations at one charge, in r²SCAN at the searches' cutoff, in our DFT code, 2 runs (109 atoms): 338 to 368 s each on one H100.", "a stretch of the search for hops, in r²SCAN at the searches' cutoff, in our DFT code, 7 runs (109 atoms): 1,020 to 3,673 s each on one H100.", "searches for saddles and their ends with a learned potential, and not DFT, 4 runs (109 atoms): 648 to 735 s each on one shared H100.", "saddles from proposed paths, in r²SCAN at the searches' cutoff, in our DFT code, 2 runs (109 atoms): 780 to 1,248 s each on one H100.", "bands that could complete a lower chain, in r²SCAN at the searches' cutoff, in our DFT code, 4 runs (109 atoms): 64 to 205 s each on one H100.", "single points in r²SCAN, with the search for lower states, in our DFT code, 9 runs (108 to 109 atoms): 94 to 2,646 s each on 8 vCPUs (AMD EPYC 9755, Intel Xeon 6975P-C).", "single points in r²SCAN, then r²SCAN+rVV10, then PBEsol, with the search for lower states, in our DFT code, 5 runs (109 atoms): 721 to 1,362 s each on 8 vCPUs (AMD EPYC 9755, Intel Xeon 6975P-C).", "single points in HSE06, then DD-PBE0, with the search for lower states, in our DFT code, 5 runs (109 atoms): 60 to 65 s each on one H100.", "relaxations of the film with the guest taken out, in r²SCAN at the searches' cutoff, in our DFT code, 3 runs (108 atoms): 420 to 1,068 s each on 4 vCPUs (AMD EPYC, AMD EPYC 9755)."]}